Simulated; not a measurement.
{"property": "hyperfine couplings of a paramagnetic defect, as ESR and ENDOR would see them", "host": "4H-SiC", "formula": "SiC", "defect": "Ga on a site of Si next to Ga on a site of Si", "symbol": "Ga_Si–Ga_Si", "charge": -1, "spin_S": "1/2", "lies_on": "the hexagonal site of Si and the hexagonal site of Si", "method": "Every coupling is calculated by DFT, and not measured, in the plane-wave PAW program VASP 6.6.1 (a patched build), with the tensors as in Szász, Hornos, Marsman and Gali (Phys. Rev. B 88, 075202). Each is under its method's name: the screened hybrid HSE06; DD-PBE0, an unscreened hybrid with a share of 1/ε∞ = 0.151 of exact exchange (with ε∞ from r²SCAN in our DFT code); the meta-GGA r²SCAN; or the GGA PBEsol. With less exact exchange a trapped carrier tends to spread further. The cell has 160 sites, on r²SCAN's lattice from our DFT code, with the Γ point alone, a cutoff of 405 eV and the PAW files C, Ga_d_GW and Si_GW. The starting structure and the spin came from an earlier search over sites, shapes and spins, in r²SCAN and HSE06 in our DFT code. HSE06 relaxed it at that spin, aiming at forces under 0.05 eV/Å. Each method was then made self-consistent at that one structure and spin, from HSE06's orbitals. To show the one k-point's error, which is probably smaller in the hybrids, PBEsol was also run on a 2×2×2 Monkhorst–Pack mesh. The contact term includes VASP's perturbative term for the core's polarisation at C, which VASP finds with a GGA's potential in every method. It leaves out the frozen core's polarisation at Ga and Si. The calculation is scalar-relativistic, with no spin–orbit coupling, and so has no g shift and no orbital term. It has no vibrations either. Nuclear spins, moments and abundances are from EasySpin's table, after Stone (IAEA INDC(NDS)-0658 and 0650).", "lab_check": "For nuclei other than transition-metal guests' own, the method passed its check against 73 measured couplings of 45 centres: HSE06's median error in a coupling's size was 7%, with 65 within 30%. DD-PBE0's was 7%, r²SCAN's 10% and PBEsol's 19%. HSE06's median error in 16 measured quadrupole couplings' sizes was 8%, and 58 of 71 centres had the point group of their source's model. Signs weren't checked, and many of the measured values were read from abstracts or from others' tables. Another 8 measured centres have no finished calculation.", "known_error": "In tests in HSE06 on a few centres, the largest coupling of the atom with the most spin changed by up to 7% in a cell twice as large (5 centres, in SiC, AlN, Si₃N₄ and HfO₂), by up to 3% with a higher cutoff and finer grids (9 centres), and by under 1% when relaxed further (10). In the first two of those tests, weaker couplings changed by up to 11% and 6%. All of those were at the Γ point. For five more centres in smaller cells of InGaZnO₄, In₂O₃ and ZnO, three of them at a mean-value point, the higher cutoff and finer grids changed none by over 4%. In narrower gaps the spin reaches further, and the errors are larger: for Se⁺ in Si, in PBEsol, 512 sites on a mesh changed the nearest Si's coupling by about 20%, and a weaker one by over a factor of two. Each PAW file was tested on a few small radicals or free ions, against all-electron X2C in PySCF in the same functional, with the coupling's operator by our own code. Each isotope below has VASP's error in a for the worst test with s-like spin, and for the worst with pure p or d spin, whose a comes from polarisation alone, where there was such a test. Those errors are percentages of the all-electron HSE06 value, and a positive one lies on the side away from zero. With p or d spin, much of r²SCAN's and PBEsol's difference from HSE06 in a is this error in the core's treatment, so b and the atoms' spins compare the functionals more fairly. The field gradients weren't tested in that way. Quadrupole couplings of B, Zn, Ga, Ge and In may be somewhat off. Searching 61 defects again, with three times the random moves, found a lower state at 7 of their 183 stable charges (4%).", "definitions": "Couplings are for H = S·A·I, with the state's whole spin S, and include the sign of the isotope's magnetic moment. The isotropic part a is the contact term. The axial part b is half of the dipolar principal value of largest size, so an axial tensor has a + 2b along its axis and a − b across it. At g = 2, 28.0 MHz splits a line by 1 mT. Vzz is the electric field gradient's principal value of largest size, and η is |Vxx − Vyy|/|Vzz|. In the methods other than HSE06, b and Vzz are from the principal values whose axes lie nearest to HSE06's. An atom's spin is the net spin, in electrons, of all the space that is nearer to it than to any other atom, so a vacancy's is shared among its neighbours. The parts by angular momentum are those within its PAW sphere, which misses much of a diffuse orbital and can take in some of a neighbour's. Places are in Å from the defect's middle. They and the axes are in the Cartesian frame of the primitive cell below. A small v is a vacancy.", "structure_in_HSE06": {"in_words": "One Ga lies on a 4-fold site of Si, with 4 C at 1.98 to 2.03 Å. One Ga lies on a 4-fold site of Si, with 4 C at 1.98 to 2.03 Å. Those two atoms are 3.06 Å apart.", "atoms_as_element_x_y_z_spin": ["Ga 0.77 1.32 0.00 0.03", "Ga -0.77 -1.32 0.00 0.03", "C 2.37 0.41 -0.70 0.02", "C 0.84 -2.24 -0.70 0.02", "C -0.79 -1.30 1.98 0.01", "C 0.74 1.35 1.98 0.01", "C -0.92 0.55 -0.77 0.36", "C -2.43 -2.23 -0.70 0.13", "C 0.72 3.22 -0.71 0.13"]}, "spin_on_all_atoms_by_element": {"HSE06": {"C": 0.91, "Ga": 0.06, "Si": 0.03}, "DD-PBE0": {"C": 0.9, "Ga": 0.06, "Si": 0.04}, "r²SCAN": {"C": 0.92, "Ga": 0.05, "Si": 0.03}, "PBEsol": {"C": 0.88, "Ga": 0.05, "Si": 0.07}, "PBEsol on the mesh": {"C": 0.87, "Ga": 0.06, "Si": 0.07}}, "isotopes": {"⁶⁹Ga": {"I": "3/2", "γ/2π_MHz/T": 10.248, "Q_barn": 0.171, "natural_abundance_percent": 60.108, "tests_on_radicals": {"with s-like spin": {"all_electron_a_in_HSE06_MHz": 1783, "VASP's_error_percent": {"HSE06": -1, "r²SCAN": -3, "PBEsol": 0}}, "with pure p spin": {"all_electron_a_in_HSE06_MHz": -310, "VASP's_error_percent": {"HSE06": 22, "r²SCAN": 31, "PBEsol": 5}}, "VASP's_error_in_b_in_HSE06_percent": -2}}, "¹³C": {"I": "1/2", "γ/2π_MHz/T": 10.708, "natural_abundance_percent": 1.07, "tests_on_radicals": {"with s-like spin": {"all_electron_a_in_HSE06_MHz": 288, "VASP's_error_percent": {"HSE06": 1, "r²SCAN": 9, "PBEsol": 5}}, "with pure p spin": {"all_electron_a_in_HSE06_MHz": 83.2, "VASP's_error_percent": {"HSE06": 5, "r²SCAN": 40, "PBEsol": 19}}, "VASP's_error_in_b_in_HSE06_percent": 3}}, "²⁹Si": {"I": "1/2", "γ/2π_MHz/T": -8.465, "natural_abundance_percent": 4.6832, "tests_on_radicals": {"with s-like spin": {"all_electron_a_in_HSE06_MHz": -416, "VASP's_error_percent": {"HSE06": 1, "r²SCAN": -5, "PBEsol": 2}}, "with pure p spin": {"all_electron_a_in_HSE06_MHz": -145, "VASP's_error_percent": {"HSE06": 3, "r²SCAN": -15, "PBEsol": 8}}, "VASP's_error_in_b_in_HSE06_percent": -1}}}, "about_the_shells": "No symmetry was imposed on the runs. The approximate point group has those of the crystal's operations that keep the nearby atoms within 0.07 Å (0.2 Å in a flexible network, if its bonds match), and the main spins and their couplings within 15%, in HSE06 or on a mesh if one was run. Spins and tensors are averaged over it, since the supercell and its k-point often have less symmetry than the defect. Where they split like nuclei by more than that, the group found is too low. A shell is the nuclei of one element that lie about as far from the defect's middle and whose principal values match within about 5% of the largest, by symmetry or by chance. Its values are their mean, and its place, neighbours and axis are those of one of them. Only the defect's own atoms, those with the most spin and the most strongly coupled are given, and none that lies nearly as close to the defect's image in the next cell. The values are for one frozen structure, whose spin can be gathered on fewer atoms than ESR finds. A real centre that hops or tunnels between like distortions shows their average, and one on another of the host's sites may differ.", "approximate_point_group": "Cs", "shells": [{"nucleus": "⁶⁹Ga", "count": 2, "role": "the defect's own", "place_Å": "0.77 1.32 0.00", "from_the_nearest_atom_with_the_most_spin_Å": 2.01, "neighbours": "4 C at 1.98 to 2.03 Å", "spin_on_each_atom": {"HSE06": 0.029, "DD-PBE0": 0.029, "r²SCAN": 0.025, "PBEsol": 0.027, "PBEsol on the mesh": 0.032}, "spin_in_its_sphere_in_HSE06": {"s": -0.005, "p": 0.03, "d": 0.016}, "isotropic_a_MHz": {"HSE06": -122, "DD-PBE0": -98.9, "r²SCAN": -99.1, "PBEsol": -44.5, "PBEsol on the mesh": -43.5}, "axial_b_MHz": {"HSE06": 25.0, "DD-PBE0": 22.7, "r²SCAN": 21.0, "PBEsol": 17.6, "PBEsol on the mesh": 20.3}, "principal_values_in_HSE06_MHz": [-148, -145, -71.5], "axis_of_b_in_HSE06": "0.71 0.68 0.18", "quadrupole_coupling_eQVzz/h_MHz": {"HSE06": 27.5, "DD-PBE0": 25.5, "r²SCAN": 24.3, "PBEsol": 21.1, "PBEsol on the mesh": 22.8}, "η_in_HSE06": 0.29}, {"nucleus": "¹³C", "count": 1, "role": "the one with the most spin in HSE06", "place_Å": "-0.92 0.55 -0.77", "neighbours": "2 Si at 1.82 to 1.83 Å and 2 Ga at 2.01 to 2.03 Å", "spin_on_each_atom": {"HSE06": 0.359, "DD-PBE0": 0.316, "r²SCAN": 0.3, "PBEsol": 0.23, "PBEsol on the mesh": 0.248}, "spin_in_its_sphere_in_HSE06": {"s": 0.01, "p": 0.198}, "isotropic_a_MHz": {"HSE06": 27.7, "DD-PBE0": 22.6, "r²SCAN": 43.4, "PBEsol": 16.2, "PBEsol on the mesh": 17.7}, "core's_part_of_a_in_HSE06_MHz": -40.6, "axial_b_MHz": {"HSE06": 34.6, "DD-PBE0": 30.5, "r²SCAN": 29.6, "PBEsol": 21.6, "PBEsol on the mesh": 23.6}, "principal_values_in_HSE06_MHz": [96.9, -7.59, -6.31], "axis_of_b_in_HSE06": "0.50 0.87 0.00"}, {"nucleus": "¹³C", "count": 2, "place_Å": "0.72 3.22 -0.71", "from_the_nearest_atom_with_the_most_spin_Å": 3.14, "neighbours": "3 Si at 1.85 to 1.87 Å and 1 Ga at 2.03 Å", "spin_on_each_atom": {"HSE06": 0.127, "DD-PBE0": 0.122, "r²SCAN": 0.119, "PBEsol": 0.103, "PBEsol on the mesh": 0.116}, "spin_in_its_sphere_in_HSE06": {"s": 0.005, "p": 0.072}, "isotropic_a_MHz": {"HSE06": 19.9, "DD-PBE0": 16.6, "r²SCAN": 23.5, "PBEsol": 11.9, "PBEsol on the mesh": 15.2}, "core's_part_of_a_in_HSE06_MHz": -14.8, "axial_b_MHz": {"HSE06": 12.9, "DD-PBE0": 12.4, "r²SCAN": 12.3, "PBEsol": 10.2, "PBEsol on the mesh": 11.3}, "principal_values_in_HSE06_MHz": [45.7, 7.01, 6.88], "axis_of_b_in_HSE06": "0.24 0.95 -0.18"}, {"nucleus": "²⁹Si", "count": 1, "place_Å": "-2.37 1.37 -0.03", "from_the_nearest_atom_with_the_most_spin_Å": 1.82, "neighbours": "4 C at 1.82 to 1.90 Å", "spin_on_each_atom": {"HSE06": 0.002, "DD-PBE0": 0.003, "r²SCAN": 0.001, "PBEsol": 0.005, "PBEsol on the mesh": 0.005}, "spin_in_its_sphere_in_HSE06": {"s": -0.003, "p": -0.006, "d": 0.008}, "isotropic_a_MHz": {"HSE06": 22.4, "DD-PBE0": 19.0, "r²SCAN": 19.3, "PBEsol": 12.1, "PBEsol on the mesh": 11.9}, "axial_b_MHz": {"HSE06": -0.15, "DD-PBE0": -0.06, "r²SCAN": -0.12, "PBEsol": 0.0, "PBEsol on the mesh": 0.04}, "principal_values_in_HSE06_MHz": [22.6, 22.6, 22.1], "axis_of_b_in_HSE06": "0.41 -0.24 0.88"}, {"nucleus": "²⁹Si", "count": 1, "place_Å": "-0.81 0.48 -2.59", "from_the_nearest_atom_with_the_most_spin_Å": 1.83, "neighbours": "4 C at 1.83 to 1.89 Å", "spin_on_each_atom": {"HSE06": 0.002, "DD-PBE0": 0.003, "r²SCAN": 0.001, "PBEsol": 0.004, "PBEsol on the mesh": 0.004}, "spin_in_its_sphere_in_HSE06": {"s": -0.002, "p": -0.006, "d": 0.007}, "isotropic_a_MHz": {"HSE06": 19.8, "DD-PBE0": 16.8, "r²SCAN": 17.3, "PBEsol": 10.9, "PBEsol on the mesh": 11.6}, "axial_b_MHz": {"HSE06": -0.22, "DD-PBE0": -0.13, "r²SCAN": -0.18, "PBEsol": -0.01, "PBEsol on the mesh": 0.02}, "principal_values_in_HSE06_MHz": [20.1, 20.0, 19.4], "axis_of_b_in_HSE06": "0.87 -0.50 0.04"}, {"nucleus": "¹³C", "count": 2, "place_Å": "2.28 5.80 -0.66", "from_the_nearest_atom_with_the_most_spin_Å": 6.15, "neighbours": "4 Si at 1.88 to 1.89 Å", "spin_on_each_atom": {"HSE06": 0.022, "DD-PBE0": 0.023, "r²SCAN": 0.024, "PBEsol": 0.024, "PBEsol on the mesh": 0.023}, "spin_in_its_sphere_in_HSE06": {"s": 0.001, "p": 0.013}, "isotropic_a_MHz": {"HSE06": 4.72, "DD-PBE0": 4.29, "r²SCAN": 6.35, "PBEsol": 3.78, "PBEsol on the mesh": 5.44}, "core's_part_of_a_in_HSE06_MHz": -2.67, "axial_b_MHz": {"HSE06": 2.45, "DD-PBE0": 2.56, "r²SCAN": 2.72, "PBEsol": 2.59, "PBEsol on the mesh": 2.39}, "principal_values_in_HSE06_MHz": [9.62, 2.3, 2.23], "axis_of_b_in_HSE06": "0.35 0.93 -0.10"}, {"nucleus": "¹³C", "count": 2, "place_Å": "-3.91 0.47 -0.66", "from_the_nearest_atom_with_the_most_spin_Å": 2.99, "neighbours": "4 Si at 1.87 to 1.89 Å", "spin_on_each_atom": {"HSE06": 0.026, "DD-PBE0": 0.026, "r²SCAN": 0.027, "PBEsol": 0.026, "PBEsol on the mesh": 0.022}, "spin_in_its_sphere_in_HSE06": {"s": 0.001, "p": 0.017}, "isotropic_a_MHz": {"HSE06": 2.82, "DD-PBE0": 2.3, "r²SCAN": 4.56, "PBEsol": 1.62, "PBEsol on the mesh": 1.98}, "core's_part_of_a_in_HSE06_MHz": -3.44, "axial_b_MHz": {"HSE06": 3.11, "DD-PBE0": 3.1, "r²SCAN": 3.14, "PBEsol": 2.9, "PBEsol on the mesh": 2.45}, "principal_values_in_HSE06_MHz": [9.04, -0.52, -0.06], "axis_of_b_in_HSE06": "0.86 0.49 0.12"}, {"nucleus": "²⁹Si", "count": 2, "place_Å": "-0.80 4.03 -0.03", "from_the_nearest_atom_with_the_most_spin_Å": 3.56, "neighbours": "4 C at 1.85 to 1.90 Å", "spin_on_each_atom": {"HSE06": -0.001, "DD-PBE0": -0.001, "r²SCAN": -0.001, "PBEsol": 0.001, "PBEsol on the mesh": 0.001}, "spin_in_its_sphere_in_HSE06": {"s": -0.001, "p": -0.003, "d": 0.003}, "isotropic_a_MHz": {"HSE06": 8.64, "DD-PBE0": 7.82, "r²SCAN": 8.68, "PBEsol": 5.79, "PBEsol on the mesh": 6.27}, "axial_b_MHz": {"HSE06": -0.19, "DD-PBE0": -0.19, "r²SCAN": -0.25, "PBEsol": -0.22, "PBEsol on the mesh": -0.18}, "principal_values_in_HSE06_MHz": [9.0, 8.65, 8.27]}], "agreement_between_methods": {"about": "Each is against HSE06. The overlap is 1 − Σ|s − s′|/Σ(|s| + |s′|) over all atoms, and is 1 where their spins are the same. The counts and the mean are over the shells above that have a principal value of 5 MHz or more in HSE06, and the mean is of the changes' sizes, in the principal value whose axis lies nearest to that of HSE06's largest.", "DD-PBE0": {"overlap_of_the_atoms'_spins": 0.95, "shells_with_the_same_sign_of_a": "8 of 8", "same_strongest_shell": true, "mean_change_in_the_largest_principal_value_percent": 11}, "r²SCAN": {"overlap_of_the_atoms'_spins": 0.92, "shells_with_the_same_sign_of_a": "8 of 8", "same_strongest_shell": true, "mean_change_in_the_largest_principal_value_percent": 12}, "PBEsol": {"overlap_of_the_atoms'_spins": 0.82, "shells_with_the_same_sign_of_a": "8 of 8", "same_strongest_shell": true, "mean_change_in_the_largest_principal_value_percent": 34}}, "host_crystal": {"space_group": "P6_3mc", "primitive_cell_Å": ["3.0779 0.0000 0.0000", "-1.5390 2.6655 0.0000", "0.0000 0.0000 10.0772"], "supercell_matrix": [[0, 4, 0], [2, -1, -1], [-5, -2, 0]], "nearest_image_Å": 12.3}, "run_times": ["a rough start in PBEsol or PBEsol+U, an HSE06 relaxation, and the couplings in HSE06 and then in the three other methods, and in PBEsol on a mesh, in VASP (160 atoms): 2,775 s on 16 vCPUs (Intel Xeon)."]}